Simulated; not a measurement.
{"formula": "MgNi6As4", "space_group": "P-6m2", "property": "relaxed structure and formation energy", "method": {"name": "r²SCAN", "program": "dft", "known_error": "On compounds other than oxides and halides in our tests, it missed measured formation enthalpies by 0.06 eV per atom and volumes by 1.6% on average. Its competing phases and elements may have used any of our builds. Put on one zero, their energies agreed within 0.13 meV per atom in nine of ten, but about one magnetic run in fifty ended in another state."}, "notes": ["A learned potential took the relaxation's first steps, and DFT finished it. No distortion of lower symmetry was looked for, except any that an order of spins or orbitals brings, so the crystal may be unstable against one.", "The hull is built from a list of measured and predicted phases of these elements, in the same method. Most of those were relaxed by a learned potential and then loosely by DFT, which in a few left the potential's cell as it was.", "In our tests the cohesive energies of 22 transition metals missed by 0.4 eV per atom on average, and a compound carries its elements' errors in proportion.", "The states at the Fermi level are averaged over about 0.1 eV.", "A label such as Ni1 counts that element's sites, in the structure's order.", "The formation energy is relative to hcp Mg, ferromagnetic fcc Ni and black As (not its usual form).", "Our list of phases has no other structure of this formula, so none was compared."], "values": {"formation_energy_eV_per_atom": -0.306, "energy_above_hull_meV_per_atom": 41, "cohesive_energy_eV_per_atom": 4.04, "band_gap_eV": 0.0, "states_at_fermi_level_per_eV_per_atom": 0.51, "unenhanced_sommerfeld_coefficient_mJ_per_K2_per_mol_of_atoms": 1.2, "density_g_per_cm3": 7.66, "volume_Å3_per_atom": 13.32, "magnetic_order": "none", "dimensions_of_bonding": 3, "is_polar": false, "nearest_neighbours_Å": {"Ni–As": 2.29, "Mg–As": 2.81}, "neighbours": {"Mg": "6 As at 2.81 Å [MgAs₆ trigonal prism]", "Ni1": "5 As at 2.45 Å and 6 Ni (2 at 2.66 and 4 at 2.79 Å)", "Ni2": "4 As (2 at 2.29 and 2 at 2.39 Å) and 6 Ni (2 at 2.76 and 4 at 2.79 Å) [NiAs₄ tetrahedron, angles 96 to 112°]", "As1": "9 Ni (6 at 2.39 and 3 at 2.45 Å)", "As2": "6 Ni (2 at 2.29 and 4 at 2.45 Å) and 2 Mg at 2.81 Å"}, "shortest_distances_of_other_pairs_Å": {"Mg–Ni": 2.98, "Mg–Mg": 3.56}, "lowest_mixture_of_other_formulas": [{"formula": "Ni12As5", "space_group": "I4/m", "share_of_atoms": 0.427, "formation_energy_eV_per_atom": -0.224, "structure_is_by_analogy": true}, {"formula": "Ni11As8", "space_group": "P4_12_12", "share_of_atoms": 0.421, "formation_energy_eV_per_atom": -0.309, "structure_is_from": "the Materials Project"}, {"formula": "Mg3As2", "space_group": "Ia-3", "share_of_atoms": 0.151, "formation_energy_eV_per_atom": -0.794, "structure_is_from": "the Materials Project"}], "energy_above_that_mixture_meV_per_atom": 41}, "structure": {"cell": {"a": 6.892, "c": 3.563}, "sites": [["Mg", "1a", 0, 0, 0], ["Ni", "3j", 0.5382, 0.4618, 0], ["Ni", "3k", 0.1998, 0.8002, 0.5], ["As", "1c", "1/3", "2/3", 0], ["As", "3k", 0.8179, 0.1821, 0.5]], "relaxed_in": "r²SCAN", "before_relaxation": {"source": "a calculated one from the Alexandria database", "space_group": "P-6m2", "cell": {"a": 6.943, "c": 3.617}, "sites": [["Mg", "1a", 0, 0, 0], ["Ni", "3j", 0.5375, 0.4625, 0], ["Ni", "3k", 0.2001, 0.7999, 0.5], ["As", "1c", "1/3", "2/3", 0], ["As", "3k", 0.8166, 0.1834, 0.5]]}}, "notes_on_the_results": {"notes": ["Through its 6 As, Mg shares faces with 2 Mg, edges with 12 Ni, and corners with 12 Ni. Through its 5 As, Ni1 shares edges with 2 Mg and 8 Ni, and corners with 4 Mg and 12 Ni (Ni–As–Ni 120 to 132°). Through its 4 As, Ni2 shares edges with 2 Mg and 6 Ni, and corners with 14 Ni (Ni–As–Ni 96 to 141°).", "The relaxed crystal is itself among the listed phases, one from Alexandria.", "No lower state came from starting with parallel spins."]}, "run_times": {"relaxation_and_ground_state": ["The learned potential PET-OMat, first guess at the structure, which DFT may not use (11 atoms): 22 s on 4 vCPUs (Intel Xeon).", "r²SCAN single point, 3 runs (11 atoms): from 14 s (250 k-points, light settings) to 35 s (686 k-points) on 4 vCPUs (Intel Xeon), summing to 71 s.", "r²SCAN single point, 2 runs (11 atoms, 250 k-points, spin-polarised, light settings): 7 to 9 s each on 16 vCPUs (AMD EPYC).", "r²SCAN relaxation (11 atoms, 360 k-points, 5 steps): 21 s on 4 vCPUs (AMD EPYC 9R45).", "r²SCAN single point with band energies (11 atoms, 396 k-points, bands at 148 k-points): 34 s on 4 vCPUs (Intel Xeon 6975P-C).", "Together these used 14 vCPU-minutes."]}}